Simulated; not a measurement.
{"material": "amorphous As₄₀Ge₅Te₄₉S₆", "family": "chalcogenide glasses", "design": {"Ge": 5, "As": 40, "Sb": 0, "Si": 0, "Ga": 0, "chalcogens": {"Te": 89, "S": 11}}, "nominal_atomic_percent": {"As": 40, "Ge": 5, "Te": 48.95, "S": 6.05}, "method": "A learned potential (a NEP fitted to r²SCAN-D3) cooled 16 melts of about 400 atoms from 1400 K at 0.5 K/ps in LAMMPS. The melts were cooled under 0.1 GPa, which was then released. The densities and neighbours are the potential's, at 300 K, over the 16 that stayed amorphous. The mean coordination counts an atom's neighbours, which lie within 1.18 times the sum of the covalent radii. The neighbours are counted in the same way. The rest are means over small cells, which the potential quenched faster. r²SCAN-D3 in the DFT code relaxed the atoms without spin, in a cell whose volume the potential had set, and HSE06 was run on the result. A gap lies between a cell's highest filled and lowest empty levels at Γ. The gap without tail states leaves about four orbitals per hundred atoms out of each band. The formation energy is from the elements' crystals, with no correction. The quench is many orders of magnitude faster than any real melt's, and the glass has no hydrogen or pores, so a deposited film may be denser or lighter. This composition may crystallise or unmix when it is really melted. In tests r²SCAN-D3 lowered the potential's resting cells by 20 to 75 meV/atom, so the potential's structures are approximate.", "check_against_measurements": {"summary": "This method's density was compared with 44 bulk chalcogenide glasses. It was 5% low on average and 12% low at worst, and a change between any two was off by 4.4% (root mean square). Between like glasses of one series it did no better than keeping the volume of an atom constant. The error follows the composition, for a reason that is unchecked. Ge–As–Se glasses with at most 25% Ge and at least 60% Se were 6 to 10% too light and GeS₂ 12%, while selenides with 33 to 40% Ge were within 2%, glasses with Ga within about 3%, and tellurides 0 to 5% too light. The number density is the same quantity over the known mean mass, so it has the same errors. No deposited film was compared, and nor was any gap, formation energy or coordination number.", "properties": {"density": {"bar": "met", "least_change_taken_as_resolved": "13%"}, "number density": {"bar": "met", "least_change_taken_as_resolved": "13%"}}}, "density_g_per_cm3": {"mean": 5.117, "standard_error": 0.006}, "atoms_per_nm3": {"mean": 31.442, "standard_error": 0.037}, "mean_coordination": {"mean": 2.595, "standard_error": 0.004}, "formation_energy_ev_per_atom": {"mean": 0.077, "standard_error": 0.004}, "r2scan_gap_ev": {"mean": 0.614, "standard_error": 0.046}, "r2scan_gap_without_tail_states_ev": {"mean": 1.123, "standard_error": 0.026}, "hse06_gap_ev": {"mean": 0.913, "standard_error": 0.061}, "hse06_gap_without_tail_states_ev": {"mean": 1.479, "standard_error": 0.03}, "each_glass_density_g_per_cm3": [5.095, 5.123, 5.103, 5.112, 5.158, 5.148, 5.104, 5.122, 5.118, 5.116, 5.147, 5.099, 5.149, 5.116, 5.082, 5.078], "neighbours": {"As": {"As": {"number": 1.374, "distance_angstrom": 2.516}, "Ge": {"number": 0.105, "distance_angstrom": 2.488}, "S": {"number": 0.167, "distance_angstrom": 2.286}, "Te": {"number": 1.399, "distance_angstrom": 2.676}}, "Ge": {"As": {"number": 0.838, "distance_angstrom": 2.488}, "Ge": {"number": 0.019, "distance_angstrom": 2.523}, "S": {"number": 1.044, "distance_angstrom": 2.263}, "Te": {"number": 2.091, "distance_angstrom": 2.636}}, "S": {"As": {"number": 1.106, "distance_angstrom": 2.286}, "Ge": {"number": 0.863, "distance_angstrom": 2.263}, "Te": {"number": 0.021, "distance_angstrom": 2.588}}, "Te": {"As": {"number": 1.143, "distance_angstrom": 2.676}, "Ge": {"number": 0.214, "distance_angstrom": 2.636}, "S": {"number": 0.003, "distance_angstrom": 2.588}, "Te": {"number": 0.8, "distance_angstrom": 2.892}}}, "small_cells": {"asked": 6, "relaxed": 6, "with_hse06": 6, "whose_relaxation_ended_early": 0, "with_crystalline_order": 0}, "run_times": ["a learned potential's quench at 0.5 K/ps in LAMMPS, 4 melts to a run, 4 runs (399 to 400 atoms): 6,869 to 7,013 s each on 4 vCPUs (AMD EPYC).", "a learned potential's quench of 6 small cells in LAMMPS (80 atoms): 196 s on 4 vCPUs (AMD EPYC).", "r²SCAN-D3 relaxation, 6 runs (79 to 81 atoms): 164 to 427 s each on 16 vCPUs (AMD EPYC).", "r²SCAN-D3 single point, 6 runs (79 to 81 atoms): 15 to 19 s each on 16 vCPUs (AMD EPYC, Intel Xeon).", "HSE06 single point, 6 runs (79 to 81 atoms): 43 to 55 s each on 16 vCPUs (AMD EPYC, Intel Xeon)."]}